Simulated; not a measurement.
{"film": "amorphous In–Zn oxide (In:Zn = 1:1)", "defect": "one H in an oxygen vacancy", "method": "Plane-wave PAW DFT in VASP 6.6.1, with the potentials In_d, Ga_d_GW, Zn, O and H, at 450 eV, in a periodic amorphous cell of about 72 metal atoms, made self-consistent at the one k-point (¼, ¼, ¼). Each run begins with a rough one in PBEsol, which in a charged cell gives a BRMIX warning, as it starts from neutral atoms. Every run is a single point at a structure that r²SCAN relaxed in our DFT code, in a cell that a learned potential had quenched. A defect's structure is a minimum from a search about one site. It needn't be the lowest there, nor its charge the stable one. The cell has one defect for about 100 O, and a uniform background cancels any charge. Its O are matched to the perfect film's by the least movement, which also names any vacant site, and a distance from the defect is from the nearest of that site and its H. r²SCAN and LAK are meta-GGAs, and HSE06 is a screened hybrid. A hyperfine coupling, as ESR or ENDOR sees it, is between the cell's one unpaired electron and a nucleus, with the atoms at rest, scalar relativity and no spin–orbit coupling. It has an isotropic (Fermi contact) part and a dipolar one, and its principal values include both. The core's polarisation is included for O, and left out for the metals. The nuclear g-factors are 5.586 for ¹H, −0.758 for ¹⁷O, 1.231 for ¹¹⁵In, 1.344 for ⁶⁹Ga and 0.350 for ⁶⁷Zn, from PySCF's table. An atom's spin is that within its own sphere, so the atoms' spins add up to less than one, and H's small sphere holds only about 37% of a neutral H atom's. The spread is the share of the atoms over which the spin lies, by the participation ratio of their spins' sizes. The pattern's standard deviation is that in field of all the ESR lines together, resolved splittings included, from the couplings of all the cell's In, Ga and H, taken as those isotopes, over all directions, at a g of 2 and in a much greater field. It isn't one line's width, and where one nucleus gives most of it, ESR may see separate lines. In, Ga and Zn count as bonded to O within 2.65, 2.35 and 2.5 Å, and to H within 2.45, 2.2 and 2.25, and H to O within 1.3.", "film's_making": "The film is modelled by 7 cubic, periodic and stoichiometric cells of 162 atoms, with no surface and no hydrogen of their own. A learned potential cooled each from a melt, at 10 K/ps from 1,900 to 700 K, at no pressure. 5 more of this film's cells were dropped for beginning to crystallise. r²SCAN relaxed the cells to zero pressure, though a cube keeps a shear stress of about 1 GPa, and aged them: it put a vacancy (neutral, and +2) or a proton at each O, or a hydride beside each metal atom, relaxed, undid that and relaxed again, and kept any form that was over 0.04 eV lower with no O–O or metal–metal bond. A wider search can still find lower ones. A sputtered or ALD film isn't made so, and its structure may differ.", "known_errors": "Such a form is almost never the stable one, and many sites have none. Of about 2,100, 99% lay over the mean of the two neighbouring charges in HSE06, and a neutral H atom by 1.7 to 3.2 eV. In eight small radicals in r²SCAN, each element's largest principal values were on average within 3% of those of PySCF with all electrons. In another, whose spin lies in a p orbital of O, r²SCAN's isotropic part there was 50% too large, and HSE06's 4%. At a Zn with spin in its d shell, the core's term that is left out can exceed the isotropic coupling. In six defects' cells in r²SCAN, four k-points moved the largest isotropic coupling by at most 3%, though in three the gap closed, so a larger cell, which wasn't tried, might not hold the electron so. LAK's and HSE06's values are at r²SCAN's structure, and would differ at their own. No second code has repeated a film.", "lab_check": "Against the largest principal values at ten nuclei, of interstitial Zn in ZnSe, H in CaF₂, muonium in MgO and the radicals ZnH, GaO and InO, HSE06's median miss was 5%, with eight within 30%, which passes our bars of 15% and three quarters. r²SCAN's was 5%, and LAK's 6%. But the only Ga and In among them, in GaO and InO, were 46 and 68% too small in HSE06, 30 and 44% in r²SCAN, and 10 and 12% in LAK. We found no measured coupling of a vacancy, or in a film.", "series": "Hyperfine couplings: single H atoms in oxygen vacancies in amorphous In–Zn oxide (In:Zn = 1:1)", "cell": {"name": "cell 7, site 147", "atoms_with_no_defect": "In36 Zn36 O90", "side_Å": 12.81, "film's_density_g/cm³": 6.32}, "charge": "0", "hydrogen_is": "H on metal", "metals_about_the_vacant_site_in_the_perfect_film": "InZn2", "about_this_form": ["This form is a separate and much higher structure, and not the next lower charge's form with one electron fewer."], "electrons": "one more than O²⁻, OH⁻, H⁻ and H₂ need", "spin's_spread": {"r²SCAN": 0.053, "LAK": 0.05, "HSE06": 0.045}, "atom_with_the_most_spin_in_its_sphere": {"r²SCAN": "In 13", "LAK": "In 13", "HSE06": "In 13"}, "nuclei,_which_are_any_H_and_the_atoms_with_the_most_spin_or_contact_density": [{"nucleus": "¹H of atom 161", "neighbours_(and_how_many_O_each_metal_has)": "Zn at 1.64 Å (3 O), In at 1.91 Å (4 O); nearest O at 2.90 and 2.96 Å", "spin_in_s,_p_and_d": {"r²SCAN": "0.011 0.001 0.000", "LAK": "0.011 0.001 0.000", "HSE06": "0.010 0.001 0.000"}, "isotropic_coupling_MHz": {"r²SCAN": 44.4, "LAK": 44.0, "HSE06": 38.4}, "principal_values_MHz": {"r²SCAN": [40.9, 41.2, 51.0], "LAK": [40.3, 40.7, 51.0], "HSE06": [34.6, 34.8, 45.8]}}, {"nucleus": "¹¹⁵In of atom 13", "neighbours": "O at 2.01, 2.03 and 2.14 Å; nearest metal Zn at 2.88 Å", "from_the_defect_Å": 2.89, "in_the_perfect_film": "O at 2.08, 2.10, 2.12, 2.17 and 2.34 Å; nearest metal In at 3.19 Å", "moved_from_there_Å": 2.25, "spin_in_s,_p_and_d": {"r²SCAN": "0.088 0.087 0.005", "LAK": "0.094 0.098 0.001", "HSE06": "0.105 0.090 0.007"}, "isotropic_coupling_MHz": {"r²SCAN": 2722, "LAK": 2841, "HSE06": 2930}, "principal_values_MHz": {"r²SCAN": [2629, 2631, 2906], "LAK": [2740, 2742, 3042], "HSE06": [2828, 2829, 3133]}}, {"nucleus": "¹⁷O of atom 110", "neighbours_(and_how_many_O_each_metal_has)": "Zn at 1.93 Å (3 O), Zn at 1.93 Å (4 O), Zn at 1.99 Å (4 O), Zn at 2.17 Å (4 O)", "from_the_defect_Å": 3.57, "in_the_perfect_film": "Zn at 1.91 Å (4 O), Zn at 1.99 Å (4 O), Zn at 2.00 Å (4 O), Zn at 2.09 Å (4 O)", "moved_from_there_Å": 0.26, "spin_in_s,_p_and_d": {"r²SCAN": "0.004 0.075 0.000", "LAK": "0.005 0.075 0.000", "HSE06": "0.005 0.071 0.000"}, "isotropic_coupling_MHz": {"r²SCAN": -38.3, "LAK": -41.8, "HSE06": -36.0}, "principal_values_MHz": {"r²SCAN": [-23.8, -23.8, -67.2], "LAK": [-28.1, -28.5, -68.8], "HSE06": [-21.9, -22.0, -64.1]}}, {"nucleus": "⁶⁷Zn of atom 52", "neighbours": "O at 1.91, 1.93 and 2.00 Å; nearest metal Zn at 2.78 Å", "from_the_defect_Å": 2.27, "in_the_perfect_film": "O at 1.88, 1.95, 1.99 and 2.04 Å; nearest metal Zn at 2.73 Å", "moved_from_there_Å": 0.39, "spin_in_s,_p_and_d": {"r²SCAN": "0.023 0.036 0.017", "LAK": "0.023 0.038 0.015", "HSE06": "0.024 0.037 0.014"}, "isotropic_coupling_MHz": {"r²SCAN": 102, "LAK": 100, "HSE06": 102}, "principal_values_MHz": {"r²SCAN": [93, 97, 117], "LAK": [90, 94, 117], "HSE06": [93, 96, 117]}}, {"nucleus": "¹⁷O of atom 104", "neighbours_(and_how_many_O_each_metal_has)": "Zn at 1.99 Å (4 O), Zn at 2.01 Å (4 O), In at 2.01 Å (3 O)", "from_the_defect_Å": 3.89, "in_the_perfect_film": "Zn at 2.03 Å (4 O), In at 2.10 Å (5 O), Zn at 2.10 Å (4 O), In at 2.20 Å (5 O)", "moved_from_there_Å": 0.21, "spin_in_s,_p_and_d": {"r²SCAN": "0.002 0.063 0.000", "LAK": "0.003 0.064 0.000", "HSE06": "0.003 0.066 0.000"}, "isotropic_coupling_MHz": {"r²SCAN": -20.8, "HSE06": -19.3}, "principal_values_MHz": {"r²SCAN": [-8.2, -8.8, -45.5], "LAK": [-10.6, -11.4, -45.5], "HSE06": [-5.8, -6.5, -45.6]}}, {"nucleus": "¹¹⁵In of atom 2", "neighbours": "O at 2.08, 2.09, 2.12 and 2.35 Å; H at 1.91 Å; nearest metal Zn at 3.03 Å", "from_the_defect_Å": 1.91, "in_the_perfect_film": "O at 2.07, 2.11, 2.13, 2.14 and 2.42 Å; nearest metal Zn at 3.09 Å", "moved_from_there_Å": 0.11, "spin_in_s,_p_and_d": {"r²SCAN": "0.007 0.009 0.002", "LAK": "0.006 0.010 0.002", "HSE06": "0.007 0.009 0.002"}, "isotropic_coupling_MHz": {"r²SCAN": 204, "LAK": 185, "HSE06": 198}, "principal_values_MHz": {"r²SCAN": [193, 194, 224], "LAK": [174, 175, 205], "HSE06": [187, 187, 218]}}, {"nucleus": "¹¹⁵In of atom 30", "neighbours": "O at 2.12, 2.15, 2.16, 2.18 and 2.23 Å; nearest metal Zn at 3.01 Å", "from_the_defect_Å": 4.53, "in_the_perfect_film": "O at 2.14, 2.18, 2.18, 2.19, 2.20 and 2.45 Å; nearest metal Zn at 2.95 Å", "moved_from_there_Å": 0.38, "spin_in_s,_p_and_d": {"r²SCAN": "0.003 0.004 0.001", "LAK": "0.002 0.004 0.001", "HSE06": "0.003 0.004 0.001"}, "isotropic_coupling_MHz": {"r²SCAN": 87.6, "LAK": 71.1, "HSE06": 78.8}, "principal_values_MHz": {"r²SCAN": [82.3, 82.7, 97.8], "LAK": [65.7, 66.2, 81.4], "HSE06": [73.0, 73.4, 90.0]}}], "ESR_pattern's_standard_deviation_mT": {"whole": {"r²SCAN": 280.6, "LAK": 292.6, "HSE06": 301.8}, "without_the_nucleus_that_adds_most": {"r²SCAN": 23.3, "LAK": 20.6, "HSE06": 22.2}}, "run_times": ["r²SCAN single point with spin, and hyperfine couplings, in VASP (162 atoms): 1,059 s on 16 vCPUs (Intel Xeon).", "LAK single point with spin, and hyperfine couplings, in VASP (162 atoms): 3,532 s on 16 vCPUs (AMD EPYC).", "HSE06 single point with spin, and hyperfine couplings, in VASP (162 atoms): 3,060 s on 32 vCPUs (AMD EPYC)."]}